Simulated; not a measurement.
{"formula": "Sr7GeN6", "space_group": "Pbcn", "property": "point defect", "of": {"defect": "Sr vacancy", "site": ["Sr", "8d", 0.0383, 0.2367, 0.5211]}, "method": {"name": "HSE06 supercell at one k-point, with the atoms held where r²SCAN left them after a search in PBEsol, and corrected for its size", "program": "VASP 6.6.1, with our DFT code for the band gap and the permittivities, and pydefect 0.10.1 for the correction"}, "notes": ["The remaining notes are on the crystal's structure and ground state.", "The gap in r²SCAN is typically 20 to 30% too narrow, by our tests."], "caution": "Some of these results are doubtful; see the notes after them.", "values": {"stable_charges": null, "transition_levels": null}, "structure": {"cell": {"a": 11.555, "b": 6.565, "c": 13.832}, "sites": [["Sr", "4c", 0, 0.0624, 0.25], ["Sr", "8d", 0.0383, 0.2367, 0.5211], ["Sr", "8d", 0.205, 0.3914, 0.1228], ["Sr", "8d", 0.2253, 0.3555, 0.8741], ["Ge", "4c", 0, 0.5725, 0.25], ["N", "8d", 0.0448, 0.4043, 0.3559], ["N", "8d", 0.1264, 0.2572, 0.7091], ["N", "8d", 0.1661, 0.0945, 0.9975]], "relaxed_in": "r²SCAN", "starting_structure": "a measured one from the Crystallography Open Database"}, "ground_state": {"method": "r²SCAN", "program": "our DFT code", "energy_above_hull_meV_per_atom": 0, "magnetic_order": "none"}, "notes_on_the_results": {"notes": ["Charges from +4 to −2 were calculated, in a supercell of 112 atoms whose images lie 13.1 Å apart. There, at one mean-value k-point, away from Γ, VASP relaxed 37 defect structures with PBEsol, and then, with r²SCAN, the best at each charge that the defect held. A relaxation stops, often at its first step in the second functional, once it is predicted to gain under 4 meV more in the first or 8 meV in the second, and that gain is counted. One that runs out of steps may have up to 50 meV left. The size correction (after Kumagai and Oba) uses a static permittivity of 17 to 20 by axis. Of three sites it is on the one that is lowest at a charge of −2, by 0.23 and 0.32 eV in PBEsol. Its other charges were started only there, and on another site its levels may differ. Of the four sites that Sr has, only three were calculated.", "VASP then ran HSE06 on seven of the defect's structures and on the perfect cell, with the atoms held. Those are the states that were stable in r²SCAN or might become so, and the hybrid hasn't tested any other charge. The valence-band top is the perfect cell's highest level, moved by r²SCAN's step from its k-point to the true top, and the gap of 2.2 eV is HSE06's by our DFT code.", "Its levels in HSE06 aren't settled, since not every run finished soundly.", "Counting from the valence-band top, the study from r²SCAN's energies, in the same gap, has (+3/+1) at 0.70 eV; (+1/−2) at 1.21 eV. Not all of that study's levels are settled.", "These further numbers aren't settled. By HSE06's own states, at +3, +2, +1, 0, −1 and −2, (+3/+1) lies 0.62 eV above the valence-band top, and (+1/−2) lies 0.93 eV below the conduction-band bottom."], "on_the_method": {"known_error": "This sort of defect wasn't checked systematically, but donors' levels deeper than 0.1 eV were 0.3 eV from measured ones on average, and anion vacancies' 0.5 eV."}}, "run_times": {"this_property": ["Our DFT code, r²SCAN single point (56 atoms, 8 k-points): 30 s on 4 vCPUs (AMD EPYC).", "Our DFT code, HSE06 single point with band energies (56 atoms, 6 k-points, bands at 1 k-point): 3.9 min on 32 vCPUs (AMD EPYC).", "Our DFT code, r²SCAN single point with band energies (56 atoms, 45 k-points, bands at 4 k-points): 21 s on 16 vCPUs (AMD EPYC).", "Our DFT code, r²SCAN DFPT Γ-point phonons, permittivity and Born charges with their ground state (56 atoms, 16 k-points, further k-points of its own for the field's response): 6.5 min on 16 vCPUs (AMD EPYC).", "pydefect, finite-size charge corrections, 38 runs: 2 to 3 s each on 4 vCPUs, summing to 91 s.", "Its runs, timed or not, include those on the perfect crystal, and the semilocal search for the defect's structures."]}}